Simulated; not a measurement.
{"material": "amorphous Sc₀.₆Y₀.₄O₀.₉₁N₀.₃₉ on GaN", "family": "amorphous insulators on GaN and silicon carbide", "design": {"channel": "GaN", "host": "Sc", "guest": "Y", "share": 0.4, "nitrogen": 0.3}, "what": "one periodic stack of amorphous Sc₀.₆Y₀.₄O₀.₉₁N₀.₃₉ and GaN(0001), with two interfaces", "formula": "Ga120Sc30Y20H18N142O51", "method": "Quenched from the melt with the learned potential PET-MAD, and partly relaxed in r²SCAN with the channel's inner planes held. The barriers use this stack's line-up, HSE06 edges for the channel, and dielectric-dependent PBE0 edges for the vibrating glass. The channel is two mirrored halves, whose backs are capped with hydrogen and face each other across a gap.", "check_against_measurements": {"summary": "Barriers for holes were compared with 18 photoemission values from three groups, mostly of simple oxides on GaN. A change of insulator within one group's values was 0.63 eV off, against 1.03 eV for predicting no change, but among the metal oxides alone it was hardly better than predicting no change. Barriers for electrons failed the same check (1.6 eV off, no better than no change), and oxynitrides, the interface's own dipole and the other properties are unchecked.", "properties": {"barrier for holes": {"bar": "missed, with an error in a change of 0.63 eV, where 0.5 was allowed and predicting no change gives 1.03", "least_change_taken_as_resolved": "0.65 eV"}}, "failed": {"barrier for electrons": "an error in a change of 1.63 eV, against a bar of 0.50 and 1.60 for predicting no change"}}, "known_limit": "Against 12 measured cases on GaN and SiC, ten of this method's conduction edges were within about 0.8 eV, as often high as low. MgO's was about 3 eV too low, and that of an oxide of Al and Ti 1.5 eV too high. So a change in the barrier for electrons between insulators was no better than predicting none.", "caveats": ["By our own rule, a cell is partly crystallised if its cations' strongest Bragg peak is over half a perfect crystal's. Glassy ones have 0.15 to 0.4 of it, and some lie between.", "The hybrid's gaps of these glasses can miss those of real films by about 2 eV either way. Silica's is 9.9 eV against a measured 8.9 (Afanas'ev and Stesmans, 2000), and MgO's barriers on GaN are 2.3 eV for holes and 0.1 for electrons, against a measured 1.2 and 2.8 (Supardan and colleagues, 2019)."], "quench_ps": 13.8, "partly_crystallised": false, "strongest_bragg_peak_of_the_cations": 0.173, "barriers_ev": {"electrons": 1.843, "holes": -0.986}, "r2scan_gap_at_one_k_point_ev": 0.733, "largest_force_left_ev_angstrom": 0.098, "structure_from_learned_potential": {"lattice_angstrom": [[9.567, 5.524, 0.0], [-9.567, 5.524, 0.0], [0.0, 0.0, 47.63]], "sites_fractional": [["Ga", 0.993, 0.497, 0.5807], ["Ga", 0.1792, 0.8316, 0.5877], ["Ga", 0.9904, 0.9984, 0.5888], ["Ga", 0.168, 0.3375, 0.5873], ["Ga", 0.3325, 0.6651, 0.5794], ["Ga", 0.3174, 0.156, 0.5923], ["Ga", 0.5, 0.4977, 0.5892], ["Ga", 0.6586, 0.8317, 0.5904], ["Ga", 0.5011, 0.0093, 0.5892], ["Ga", 0.6562, 0.3284, 0.5947], ["Ga", 0.8324, 0.6686, 0.5907], ["Ga", 0.8309, 0.166, 0.5911], ["N", 0.1628, 0.6603, 0.5729], ["N", 0.3336, 0.0022, 0.5746], ["N", 0.1578, 0.1651, 0.5754], ["N", 0.3361, 0.5006, 0.5741], ["N", 0.4951, 0.8368, 0.575], ["N", 0.491, 0.3251, 0.5773], ["N", 0.6666, 0.6684, 0.5763], ["N", 0.825, 0.9982, 0.5758], ["N", 0.6697, 0.1733, 0.5766], ["N", 0.8254, 0.4978, 0.5769], ["N", 0.0045, 0.8339, 0.5777], ["N", 0.9977, 0.3321, 0.5753], ["Ga", 0.1659, 0.6675, 0.5316], ["Ga", 0.3343, 0.0017, 0.5344], ["Ga", 0.1664, 0.1653, 0.5347], ["Ga", 0.3343, 0.4978, 0.5329], ["Ga", 0.5027, 0.837, 0.5335], ["Ga", 0.4987, 0.3307, 0.536], ["Ga", 0.6667, 0.6674, 0.5351], ["Ga", 0.8325, 0.0001, 0.5349], ["Ga", 0.6678, 0.1687, 0.5355], ["Ga", 0.8284, 0.499, 0.5344], ["Ga", 0.0003, 0.8336, 0.5353], ["Ga", 0.9992, 0.3305, 0.5336], ["N", 0.0, 0.5, 0.5211], ["N", 0.1667, 0.8333, 0.5211], ["N", 0.0, 0.0, 0.5211], ["N", 0.1667, 0.3333, 0.5211], ["N", 0.3333, 0.6667, 0.5211], ["N", 0.3333, 0.1667, 0.5211], ["N", 0.5, 0.5, 0.5211], ["N", 0.6667, 0.8333, 0.5211], ["N", 0.5, 0.0, 0.5211], ["N", 0.6667, 0.3333, 0.5211], ["N", 0.8333, 0.6667, 0.5211], ["N", 0.8333, 0.1667, 0.5211], ["Ga", 0.0, 0.5, 0.48], ["Ga", 0.1667, 0.8333, 0.48], ["Ga", 0.0, 0.0, 0.48], ["Ga", 0.1667, 0.3333, 0.48], ["Ga", 0.3333, 0.6667, 0.48], ["Ga", 0.3333, 0.1667, 0.48], ["Ga", 0.5, 0.5, 0.48], ["Ga", 0.6667, 0.8333, 0.48], ["Ga", 0.5, 0.0, 0.48], ["Ga", 0.6667, 0.3333, 0.48], ["Ga", 0.8333, 0.6667, 0.48], ["Ga", 0.8333, 0.1667, 0.48], ["N", 0.1667, 0.6667, 0.4666], ["N", 0.3333, 1.0, 0.4666], ["N", 0.1667, 0.1667, 0.4666], ["N", 0.3333, 0.5, 0.4666], ["N", 0.5, 0.8333, 0.4666], ["N", 0.5, 0.3333, 0.4666], ["N", 0.6667, 0.6667, 0.4666], ["N", 0.8333, 1.0, 0.4666], ["N", 0.6667, 0.1667, 0.4666], ["N", 0.8333, 0.5, 0.4666], ["N", 0.0, 0.8333, 0.4666], ["N", 1.0, 0.3333, 0.4666], ["Ga", 0.1667, 0.6667, 0.4255], ["Ga", 0.3333, 1.0, 0.4255], ["Ga", 0.1667, 0.1667, 0.4255], ["Ga", 0.3333, 0.5, 0.4255], ["Ga", 0.5, 0.8333, 0.4255], ["Ga", 0.5, 0.3333, 0.4255], ["Ga", 0.6667, 0.6667, 0.4255], ["Ga", 0.8333, 1.0, 0.4255], ["Ga", 0.6667, 0.1667, 0.4255], ["Ga", 0.8333, 0.5, 0.4255], ["Ga", 0.0, 0.8333, 0.4255], ["Ga", 1.0, 0.3333, 0.4255], ["N", 0.0, 0.5, 0.412], ["N", 0.1667, 0.8333, 0.412], ["N", 0.0, 0.0, 0.412], ["N", 0.1667, 0.3333, 0.412], ["N", 0.3333, 0.6667, 0.412], ["N", 0.3333, 0.1667, 0.412], ["N", 0.5, 0.5, 0.412], ["N", 0.6667, 0.8333, 0.412], ["N", 0.5, 0.0, 0.412], ["N", 0.6667, 0.3333, 0.412], ["N", 0.8333, 0.6667, 0.412], ["N", 0.8333, 0.1667, 0.412], ["Ga", 0.0, 0.5, 0.371], ["Ga", 0.1667, 0.8333, 0.371], ["Ga", 0.0, 0.0, 0.371], ["Ga", 0.1667, 0.3333, 0.371], ["Ga", 0.3333, 0.6667, 0.371], ["Ga", 0.3333, 0.1667, 0.371], ["Ga", 0.5, 0.5, 0.371], ["Ga", 0.6667, 0.8333, 0.371], ["Ga", 0.5, 0.0, 0.371], ["Ga", 0.6667, 0.3333, 0.371], ["Ga", 0.8333, 0.6667, 0.371], ["Ga", 0.8333, 0.1667, 0.371], ["N", 0.1667, 0.6667, 0.3575], ["N", 0.3333, 1.0, 0.3575], ["N", 0.1667, 0.1667, 0.3575], ["N", 0.3333, 0.5, 0.3575], ["N", 0.5, 0.8333, 0.3575], ["N", 0.5, 0.3333, 0.3575], ["N", 0.6667, 0.6667, 0.3575], ["N", 0.8333, 1.0, 0.3575], ["N", 0.6667, 0.1667, 0.3575], ["N", 0.8333, 0.5, 0.3575], ["N", 0.0, 0.8333, 0.3575], ["N", 1.0, 0.3333, 0.3575], ["H", 0.3333, 1.0, 0.3361], ["H", 0.1667, 0.1667, 0.3361], ["H", 0.3333, 0.5, 0.3361], ["H", 0.5, 0.8333, 0.3361], ["H", 0.6667, 0.6667, 0.3361], ["H", 0.6667, 0.1667, 0.3361], ["H", 0.8333, 0.5, 0.3361], ["H", 0.0, 0.8333, 0.3361], ["H", 1.0, 0.3333, 0.3361], ["Ga", 0.9952, 0.4886, 0.9939], ["Ga", 0.1735, 0.8329, 0.0022], ["Ga", 0.0042, 0.9988, 0.9996], ["Ga", 0.1699, 0.339, 0.9992], ["Ga", 0.3516, 0.6786, 0.9951], ["Ga", 0.331, 0.1651, 0.0002], ["Ga", 0.5001, 0.5049, 0.9946], ["Ga", 0.6783, 0.8619, 0.9974], ["Ga", 0.5016, 0.0001, 0.0088], ["Ga", 0.6657, 0.3351, 0.0071], ["Ga", 0.8357, 0.6727, 0.0061], ["Ga", 0.8281, 0.1492, 0.9979], ["N", 0.1681, 0.6591, 0.0105], ["N", 0.3365, 0.004, 0.0155], ["N", 0.1677, 0.1692, 0.0134], ["N", 0.3403, 0.5077, 0.012], ["N", 0.5071, 0.837, 0.0154], ["N", 0.4997, 0.338, 0.0121], ["N", 0.6674, 0.6764, 0.009], ["N", 0.8461, 0.0006, 0.0162], ["N", 0.6704, 0.1707, 0.0139], ["N", 0.8354, 0.5025, 0.0124], ["N", 0.0063, 0.8328, 0.0146], ["N", 0.9928, 0.3255, 0.0111], ["Ga", 0.1674, 0.6637, 0.0527], ["Ga", 0.3321, 0.0007, 0.0563], ["Ga", 0.1653, 0.1672, 0.0542], ["Ga", 0.3341, 0.5015, 0.0532], ["Ga", 0.5, 0.8303, 0.0558], ["Ga", 0.4974, 0.3343, 0.0547], ["Ga", 0.6641, 0.6681, 0.0537], ["Ga", 0.8349, 0.9999, 0.0554], ["Ga", 0.6695, 0.1672, 0.0563], ["Ga", 0.8367, 0.5012, 0.0555], ["Ga", 0.0022, 0.8357, 0.0557], ["Ga", 0.9992, 0.332, 0.053], ["N", 0.0, 0.5, 0.068], ["N", 0.1667, 0.8333, 0.068], ["N", 0.0, 0.0, 0.068], ["N", 0.1667, 0.3333, 0.068], ["N", 0.3333, 0.6667, 0.068], ["N", 0.3333, 0.1667, 0.068], ["N", 0.5, 0.5, 0.068], ["N", 0.6667, 0.8333, 0.068], ["N", 0.5, 0.0, 0.068], ["N", 0.6667, 0.3333, 0.068], ["N", 0.8333, 0.6667, 0.068], ["N", 0.8333, 0.1667, 0.068], ["Ga", 0.0, 0.5, 0.1091], ["Ga", 0.1667, 0.8333, 0.1091], ["Ga", 0.0, 0.0, 0.1091], ["Ga", 0.1667, 0.3333, 0.1091], ["Ga", 0.3333, 0.6667, 0.1091], ["Ga", 0.3333, 0.1667, 0.1091], ["Ga", 0.5, 0.5, 0.1091], ["Ga", 0.6667, 0.8333, 0.1091], ["Ga", 0.5, 0.0, 0.1091], ["Ga", 0.6667, 0.3333, 0.1091], ["Ga", 0.8333, 0.6667, 0.1091], ["Ga", 0.8333, 0.1667, 0.1091], ["N", 0.1667, 0.6667, 0.1225], ["N", 0.3333, 1.0, 0.1225], ["N", 0.1667, 0.1667, 0.1225], ["N", 0.3333, 0.5, 0.1225], ["N", 0.5, 0.8333, 0.1225], ["N", 0.5, 0.3333, 0.1225], ["N", 0.6667, 0.6667, 0.1225], ["N", 0.8333, 1.0, 0.1225], ["N", 0.6667, 0.1667, 0.1225], ["N", 0.8333, 0.5, 0.1225], ["N", 0.0, 0.8333, 0.1225], ["N", 1.0, 0.3333, 0.1225], ["Ga", 0.1667, 0.6667, 0.1636], ["Ga", 0.3333, 1.0, 0.1636], ["Ga", 0.1667, 0.1667, 0.1636], ["Ga", 0.3333, 0.5, 0.1636], ["Ga", 0.5, 0.8333, 0.1636], ["Ga", 0.5, 0.3333, 0.1636], ["Ga", 0.6667, 0.6667, 0.1636], ["Ga", 0.8333, 1.0, 0.1636], ["Ga", 0.6667, 0.1667, 0.1636], ["Ga", 0.8333, 0.5, 0.1636], ["Ga", 0.0, 0.8333, 0.1636], ["Ga", 1.0, 0.3333, 0.1636], ["N", 0.0, 0.5, 0.177], ["N", 0.1667, 0.8333, 0.177], ["N", 0.0, 0.0, 0.177], ["N", 0.1667, 0.3333, 0.177], ["N", 0.3333, 0.6667, 0.177], ["N", 0.3333, 0.1667, 0.177], ["N", 0.5, 0.5, 0.177], ["N", 0.6667, 0.8333, 0.177], ["N", 0.5, 0.0, 0.177], ["N", 0.6667, 0.3333, 0.177], ["N", 0.8333, 0.6667, 0.177], ["N", 0.8333, 0.1667, 0.177], ["Ga", 0.0, 0.5, 0.2181], ["Ga", 0.1667, 0.8333, 0.2181], ["Ga", 0.0, 0.0, 0.2181], ["Ga", 0.1667, 0.3333, 0.2181], ["Ga", 0.3333, 0.6667, 0.2181], ["Ga", 0.3333, 0.1667, 0.2181], ["Ga", 0.5, 0.5, 0.2181], ["Ga", 0.6667, 0.8333, 0.2181], ["Ga", 0.5, 0.0, 0.2181], ["Ga", 0.6667, 0.3333, 0.2181], ["Ga", 0.8333, 0.6667, 0.2181], ["Ga", 0.8333, 0.1667, 0.2181], ["N", 0.1667, 0.6667, 0.2316], ["N", 0.3333, 1.0, 0.2316], ["N", 0.1667, 0.1667, 0.2316], ["N", 0.3333, 0.5, 0.2316], ["N", 0.5, 0.8333, 0.2316], ["N", 0.5, 0.3333, 0.2316], ["N", 0.6667, 0.6667, 0.2316], ["N", 0.8333, 1.0, 0.2316], ["N", 0.6667, 0.1667, 0.2316], ["N", 0.8333, 0.5, 0.2316], ["N", 0.0, 0.8333, 0.2316], ["N", 1.0, 0.3333, 0.2316], ["H", 0.3333, 1.0, 0.253], ["H", 0.1667, 0.1667, 0.253], ["H", 0.3333, 0.5, 0.253], ["H", 0.5, 0.8333, 0.253], ["H", 0.6667, 0.6667, 0.253], ["H", 0.6667, 0.1667, 0.253], ["H", 0.8333, 0.5, 0.253], ["H", 0.0, 0.8333, 0.253], ["H", 1.0, 0.3333, 0.253], ["O", 0.6587, 0.3232, 0.7543], ["Sc", 0.5893, 0.6288, 0.83], ["N", 0.8678, 0.271, 0.8954], ["Sc", 0.9215, 0.1909, 0.8502], ["N", 0.7265, 0.0109, 0.9684], ["O", 0.1919, 0.3587, 0.6252], ["N", 0.7795, 0.6775, 0.7349], ["O", 0.3964, 0.9712, 0.7436], ["O", 0.1942, 0.3653, 0.9612], ["Y", 0.6301, 0.4393, 0.7194], ["Sc", 0.2967, 0.2585, 0.7152], ["O", 0.4446, 0.4102, 0.8357], ["N", 0.7594, 0.7743, 0.9106], ["N", 0.7138, 0.5734, 0.801], ["O", 0.1874, 0.5851, 0.8423], ["O", 0.9707, 0.3882, 0.7453], ["Y", 0.8412, 0.5024, 0.8302], ["O", 0.4036, 0.9653, 0.6822], ["O", 0.9586, 0.9862, 0.6285], ["O", 0.5037, 0.502, 0.6275], ["Y", 0.1867, 0.7784, 0.819], ["Sc", 0.0287, 0.0604, 0.775], ["Y", 0.0654, 0.3634, 0.924], ["O", 0.0769, 0.1691, 0.9232], ["Sc", 0.2986, 0.5174, 0.8702], ["O", 0.5015, 0.0259, 0.6272], ["Y", 0.7815, 0.373, 0.9233], ["Sc", 0.638, 0.6697, 0.7664], ["Sc", 0.5682, 0.0942, 0.8261], ["Sc", 0.9875, 0.928, 0.8401], ["Y", 0.798, 0.2687, 0.7764], ["N", 0.9894, 0.7203, 0.8514], ["Sc", 0.1156, 0.4695, 0.8084], ["Y", 0.4594, 0.8383, 0.7727], ["Sc", 0.1317, 0.5854, 0.7446], ["O", 0.8596, 0.8679, 0.6886], ["Sc", 0.9144, 0.7156, 0.7024], ["N", 0.5154, 0.6497, 0.8706], ["O", 0.3863, 0.9515, 0.8029], ["N", 0.493, 0.4691, 0.7536], ["O", 0.2037, 0.0802, 0.8506], ["O", 0.491, 0.4864, 0.9557], ["Y", 0.0624, 0.859, 0.6419], ["Sc", 0.1489, 0.1654, 0.8855], ["O", 0.7408, 0.4894, 0.8881], ["O", 0.7713, 0.8102, 0.8388], ["O", 0.0614, 0.7248, 0.7363], ["Y", 0.417, 0.8238, 0.6487], ["Sc", 0.1421, 0.6854, 0.8782], ["N", 0.5953, 0.8182, 0.7389], ["O", 0.3477, 0.3778, 0.8998], ["O", 0.9296, 0.0952, 0.7426], ["N", 0.1775, 0.2522, 0.682], ["N", 0.7904, 0.1654, 0.6894], ["Sc", 0.8842, 0.706, 0.8929], ["Sc", 0.1497, 0.9638, 0.9392], ["O", 0.9469, 0.0194, 0.875], ["Sc", 0.8017, 0.8887, 0.7289], ["O", 0.665, 0.0469, 0.7878], ["O", 0.8, 0.5199, 0.6841], ["O", 0.92, 0.3306, 0.8205], ["Sc", 0.3225, 0.0239, 0.8745], ["Sc", 0.252, 0.2496, 0.8235], ["Y", 0.8532, 0.9865, 0.93], ["O", 0.5204, 0.5116, 0.684], ["Y", 0.4519, 0.6545, 0.7061], ["Sc", 0.6708, 0.5262, 0.6509], ["O", 0.1083, 0.9087, 0.7925], ["Sc", 0.301, 0.0378, 0.7726], ["N", 0.6526, 0.3386, 0.6351], ["Sc", 0.3477, 0.451, 0.6558], ["Sc", 0.7527, 0.9462, 0.8098], ["O", 0.2088, 0.8643, 0.9648], ["Sc", 0.3139, 0.3046, 0.9407], ["Y", 0.4431, 0.1506, 0.6556], ["O", 0.1835, 0.3336, 0.7942], ["O", 0.1508, 0.308, 0.8566], ["Y", 0.5179, 0.368, 0.8756], ["N", 0.0824, 0.7736, 0.9117], ["N", 0.2574, 0.1083, 0.6304], ["O", 0.335, 0.6113, 0.6649], ["O", 0.2976, 0.8489, 0.8599], ["N", 0.5211, 0.1666, 0.8649], ["N", 0.2616, 0.6183, 0.7782], ["N", 0.2164, 0.5733, 0.9034], ["Sc", 0.6918, 0.8539, 0.8746], ["O", 0.2025, 0.7942, 0.6246], ["O", 0.5771, 0.8625, 0.682], ["Y", 0.1793, 0.6798, 0.9423], ["O", 0.8453, 0.6735, 0.6297], ["O", 0.1985, 0.1045, 0.7453], ["O", 0.5645, 0.7429, 0.7998], ["O", 0.3652, 0.2075, 0.7949], ["O", 0.9852, 0.9514, 0.962], ["O", 0.2854, 0.708, 0.7172], ["Y", 0.8206, 0.3205, 0.6575], ["Sc", 0.312, 0.4635, 0.7656], ["N", 0.4094, 0.7464, 0.9576], ["N", 0.9702, 0.0765, 0.8156], ["Y", 0.5154, 0.6658, 0.9228], ["O", 0.0015, 0.5837, 0.7964], ["O", 0.2683, 0.0999, 0.9074], ["N", 0.62, 0.9268, 0.9095], ["O", 0.8564, 0.1835, 0.6296], ["O", 0.4557, 0.2416, 0.6994], ["O", 0.2358, 0.4275, 0.7277], ["Y", 0.7768, 0.9719, 0.6578], ["Sc", 0.5642, 0.3702, 0.7865], ["O", 0.6204, 0.839, 0.6273], ["Y", 0.9242, 0.7129, 0.7729], ["Sc", 0.6578, 0.1102, 0.8878], ["Sc", 0.248, 0.8622, 0.7122], ["O", 0.3062, 0.1491, 0.9624], ["O", 0.1022, 0.8348, 0.6836], ["Y", 0.5826, 0.0152, 0.7109], ["Y", 0.0068, 0.2613, 0.7136], ["Sc", 0.5509, 0.9701, 0.9441], ["N", 0.9744, 0.47, 0.9543], ["Sc", 0.1198, 0.1736, 0.6432], ["N", 0.704, 0.0368, 0.8478], ["O", 0.666, 0.2925, 0.8107], ["O", 0.8464, 0.8724, 0.7739], ["O", 0.6047, 0.1667, 0.9283]]}, "structure_after_r2scan": {"lattice_angstrom": [[9.567, 5.524, 0.0], [-9.567, 5.524, 0.0], [0.0, 0.0, 47.63]], "sites_fractional": [["Ga", 0.9937, 0.4973, 0.5815], ["Ga", 0.1772, 0.8315, 0.5883], ["Ga", 0.9894, 0.999, 0.5894], ["Ga", 0.1681, 0.3371, 0.5878], ["Ga", 0.3326, 0.6653, 0.5808], ["Ga", 0.3161, 0.155, 0.5929], ["Ga", 0.4998, 0.4969, 0.5896], ["Ga", 0.6579, 0.8323, 0.5911], ["Ga", 0.4996, 0.0084, 0.5899], ["Ga", 0.6554, 0.3276, 0.5955], ["Ga", 0.8315, 0.6688, 0.5909], ["Ga", 0.8302, 0.1664, 0.5916], ["N", 0.1632, 0.6608, 0.5732], ["N", 0.3321, 0.0013, 0.5748], ["N", 0.1573, 0.1649, 0.5755], ["N", 0.3361, 0.5009, 0.5743], ["N", 0.4946, 0.8368, 0.575], ["N", 0.491, 0.3249, 0.5774], ["N", 0.6657, 0.6686, 0.5764], ["N", 0.8245, 0.9985, 0.5759], ["N", 0.6688, 0.1725, 0.5768], ["N", 0.826, 0.4982, 0.577], ["N", 0.0034, 0.8345, 0.5775], ["N", 0.9979, 0.3324, 0.5754], ["Ga", 0.1662, 0.6676, 0.5322], ["Ga", 0.3341, 0.0017, 0.5348], ["Ga", 0.1663, 0.1653, 0.5351], ["Ga", 0.3344, 0.4983, 0.5334], ["Ga", 0.5023, 0.8369, 0.534], ["Ga", 0.4985, 0.3305, 0.5364], ["Ga", 0.6665, 0.6675, 0.5355], ["Ga", 0.8322, 0.0002, 0.5353], ["Ga", 0.6675, 0.1687, 0.536], ["Ga", 0.8284, 0.499, 0.5349], ["Ga", 0.0003, 0.834, 0.5357], ["Ga", 0.9992, 0.3305, 0.534], ["N", 0.0, 0.5, 0.5211], ["N", 0.1667, 0.8333, 0.5211], ["N", 0.0, 0.0, 0.5211], ["N", 0.1667, 0.3333, 0.5211], ["N", 0.3333, 0.6667, 0.5211], ["N", 0.3333, 0.1667, 0.5211], ["N", 0.5, 0.5, 0.5211], ["N", 0.6667, 0.8333, 0.5211], ["N", 0.5, 0.0, 0.5211], ["N", 0.6667, 0.3333, 0.5211], ["N", 0.8333, 0.6667, 0.5211], ["N", 0.8333, 0.1667, 0.5211], ["Ga", 0.0, 0.5, 0.48], ["Ga", 0.1667, 0.8333, 0.48], ["Ga", 0.0, 0.0, 0.48], ["Ga", 0.1667, 0.3333, 0.48], ["Ga", 0.3333, 0.6667, 0.48], ["Ga", 0.3333, 0.1667, 0.48], ["Ga", 0.5, 0.5, 0.48], ["Ga", 0.6667, 0.8333, 0.48], ["Ga", 0.5, 0.0, 0.48], ["Ga", 0.6667, 0.3333, 0.48], ["Ga", 0.8333, 0.6667, 0.48], ["Ga", 0.8333, 0.1667, 0.48], ["N", 0.1667, 0.6667, 0.4666], ["N", 0.3333, 1.0, 0.4666], ["N", 0.1667, 0.1667, 0.4666], ["N", 0.3333, 0.5, 0.4666], ["N", 0.5, 0.8333, 0.4666], ["N", 0.5, 0.3333, 0.4666], ["N", 0.6667, 0.6667, 0.4666], ["N", 0.8333, 1.0, 0.4666], ["N", 0.6667, 0.1667, 0.4666], ["N", 0.8333, 0.5, 0.4666], ["N", 0.0, 0.8333, 0.4666], ["N", 1.0, 0.3333, 0.4666], ["Ga", 0.1667, 0.6667, 0.4255], ["Ga", 0.3333, 1.0, 0.4255], ["Ga", 0.1667, 0.1667, 0.4255], ["Ga", 0.3333, 0.5, 0.4255], ["Ga", 0.5, 0.8333, 0.4255], ["Ga", 0.5, 0.3333, 0.4255], ["Ga", 0.6667, 0.6667, 0.4255], ["Ga", 0.8333, 1.0, 0.4255], ["Ga", 0.6667, 0.1667, 0.4255], ["Ga", 0.8333, 0.5, 0.4255], ["Ga", 0.0, 0.8333, 0.4255], ["Ga", 1.0, 0.3333, 0.4255], ["N", 0.0, 0.5, 0.412], ["N", 0.1667, 0.8333, 0.412], ["N", 0.0, 0.0, 0.412], ["N", 0.1667, 0.3333, 0.412], ["N", 0.3333, 0.6667, 0.412], ["N", 0.3333, 0.1667, 0.412], ["N", 0.5, 0.5, 0.412], ["N", 0.6667, 0.8333, 0.412], ["N", 0.5, 0.0, 0.412], ["N", 0.6667, 0.3333, 0.412], ["N", 0.8333, 0.6667, 0.412], ["N", 0.8333, 0.1667, 0.412], ["Ga", 0.0, 0.5, 0.371], ["Ga", 0.1667, 0.8333, 0.371], ["Ga", 0.0, 0.0, 0.371], ["Ga", 0.1667, 0.3333, 0.371], ["Ga", 0.3333, 0.6667, 0.371], ["Ga", 0.3333, 0.1667, 0.371], ["Ga", 0.5, 0.5, 0.371], ["Ga", 0.6667, 0.8333, 0.371], ["Ga", 0.5, 0.0, 0.371], ["Ga", 0.6667, 0.3333, 0.371], ["Ga", 0.8333, 0.6667, 0.371], ["Ga", 0.8333, 0.1667, 0.371], ["N", 0.1667, 0.6667, 0.3575], ["N", 0.3333, 1.0, 0.3575], ["N", 0.1667, 0.1667, 0.3575], ["N", 0.3333, 0.5, 0.3575], ["N", 0.5, 0.8333, 0.3575], ["N", 0.5, 0.3333, 0.3575], ["N", 0.6667, 0.6667, 0.3575], ["N", 0.8333, 1.0, 0.3575], ["N", 0.6667, 0.1667, 0.3575], ["N", 0.8333, 0.5, 0.3575], ["N", 0.0, 0.8333, 0.3575], ["N", 1.0, 0.3333, 0.3575], ["H", 0.3333, 1.0, 0.3361], ["H", 0.1667, 0.1667, 0.3361], ["H", 0.3333, 0.5, 0.3361], ["H", 0.5, 0.8333, 0.3361], ["H", 0.6667, 0.6667, 0.3361], ["H", 0.6667, 0.1667, 0.3361], ["H", 0.8333, 0.5, 0.3361], ["H", 0.0, 0.8333, 0.3361], ["H", 1.0, 0.3333, 0.3361], ["Ga", 0.9955, 0.4877, 0.9929], ["Ga", 0.1737, 0.832, 0.002], ["Ga", 0.0049, 0.998, 0.0001], ["Ga", 0.1699, 0.3382, 0.9982], ["Ga", 0.3518, 0.6786, 0.9951], ["Ga", 0.3314, 0.1635, 0.0001], ["Ga", 0.499, 0.5023, 0.9956], ["Ga", 0.6765, 0.8587, 0.9979], ["Ga", 0.5024, 0.9956, 0.0055], ["Ga", 0.6659, 0.3335, 0.0062], ["Ga", 0.8366, 0.6728, 0.0049], ["Ga", 0.8276, 0.1478, 0.998], ["N", 0.1678, 0.658, 0.0108], ["N", 0.3389, 0.0026, 0.015], ["N", 0.1684, 0.1693, 0.0134], ["N", 0.3388, 0.506, 0.0121], ["N", 0.5068, 0.8346, 0.0159], ["N", 0.5, 0.336, 0.0126], ["N", 0.6677, 0.6745, 0.0099], ["N", 0.8462, 0.9993, 0.0163], ["N", 0.6696, 0.1688, 0.0138], ["N", 0.8355, 0.5019, 0.012], ["N", 0.0065, 0.8317, 0.0148], ["N", 0.9934, 0.3252, 0.0109], ["Ga", 0.1673, 0.6635, 0.0524], ["Ga", 0.3334, 0.0007, 0.0555], ["Ga", 0.1655, 0.1676, 0.0539], ["Ga", 0.3337, 0.5015, 0.0529], ["Ga", 0.4998, 0.831, 0.0555], ["Ga", 0.4977, 0.3341, 0.0544], ["Ga", 0.6643, 0.6682, 0.0533], ["Ga", 0.8348, 0.9998, 0.0553], ["Ga", 0.6683, 0.1662, 0.0555], ["Ga", 0.8367, 0.5013, 0.0548], ["Ga", 0.0019, 0.8352, 0.0554], ["Ga", 0.9993, 0.332, 0.0525], ["N", 0.0, 0.5, 0.068], ["N", 0.1667, 0.8333, 0.068], ["N", 0.0, 0.0, 0.068], ["N", 0.1667, 0.3333, 0.068], ["N", 0.3333, 0.6667, 0.068], ["N", 0.3333, 0.1667, 0.068], ["N", 0.5, 0.5, 0.068], ["N", 0.6667, 0.8333, 0.068], ["N", 0.5, 0.0, 0.068], ["N", 0.6667, 0.3333, 0.068], ["N", 0.8333, 0.6667, 0.068], ["N", 0.8333, 0.1667, 0.068], ["Ga", 0.0, 0.5, 0.1091], ["Ga", 0.1667, 0.8333, 0.1091], ["Ga", 0.0, 0.0, 0.1091], ["Ga", 0.1667, 0.3333, 0.1091], ["Ga", 0.3333, 0.6667, 0.1091], ["Ga", 0.3333, 0.1667, 0.1091], ["Ga", 0.5, 0.5, 0.1091], ["Ga", 0.6667, 0.8333, 0.1091], ["Ga", 0.5, 0.0, 0.1091], ["Ga", 0.6667, 0.3333, 0.1091], ["Ga", 0.8333, 0.6667, 0.1091], ["Ga", 0.8333, 0.1667, 0.1091], ["N", 0.1667, 0.6667, 0.1225], ["N", 0.3333, 1.0, 0.1225], ["N", 0.1667, 0.1667, 0.1225], ["N", 0.3333, 0.5, 0.1225], ["N", 0.5, 0.8333, 0.1225], ["N", 0.5, 0.3333, 0.1225], ["N", 0.6667, 0.6667, 0.1225], ["N", 0.8333, 1.0, 0.1225], ["N", 0.6667, 0.1667, 0.1225], ["N", 0.8333, 0.5, 0.1225], ["N", 0.0, 0.8333, 0.1225], ["N", 1.0, 0.3333, 0.1225], ["Ga", 0.1667, 0.6667, 0.1636], ["Ga", 0.3333, 1.0, 0.1636], ["Ga", 0.1667, 0.1667, 0.1636], ["Ga", 0.3333, 0.5, 0.1636], ["Ga", 0.5, 0.8333, 0.1636], ["Ga", 0.5, 0.3333, 0.1636], ["Ga", 0.6667, 0.6667, 0.1636], ["Ga", 0.8333, 1.0, 0.1636], ["Ga", 0.6667, 0.1667, 0.1636], ["Ga", 0.8333, 0.5, 0.1636], ["Ga", 0.0, 0.8333, 0.1636], ["Ga", 1.0, 0.3333, 0.1636], ["N", 0.0, 0.5, 0.177], ["N", 0.1667, 0.8333, 0.177], ["N", 0.0, 0.0, 0.177], ["N", 0.1667, 0.3333, 0.177], ["N", 0.3333, 0.6667, 0.177], ["N", 0.3333, 0.1667, 0.177], ["N", 0.5, 0.5, 0.177], ["N", 0.6667, 0.8333, 0.177], ["N", 0.5, 0.0, 0.177], ["N", 0.6667, 0.3333, 0.177], ["N", 0.8333, 0.6667, 0.177], ["N", 0.8333, 0.1667, 0.177], ["Ga", 0.0, 0.5, 0.2181], ["Ga", 0.1667, 0.8333, 0.2181], ["Ga", 0.0, 0.0, 0.2181], ["Ga", 0.1667, 0.3333, 0.2181], ["Ga", 0.3333, 0.6667, 0.2181], ["Ga", 0.3333, 0.1667, 0.2181], ["Ga", 0.5, 0.5, 0.2181], ["Ga", 0.6667, 0.8333, 0.2181], ["Ga", 0.5, 0.0, 0.2181], ["Ga", 0.6667, 0.3333, 0.2181], ["Ga", 0.8333, 0.6667, 0.2181], ["Ga", 0.8333, 0.1667, 0.2181], ["N", 0.1667, 0.6667, 0.2316], ["N", 0.3333, 1.0, 0.2316], ["N", 0.1667, 0.1667, 0.2316], ["N", 0.3333, 0.5, 0.2316], ["N", 0.5, 0.8333, 0.2316], ["N", 0.5, 0.3333, 0.2316], ["N", 0.6667, 0.6667, 0.2316], ["N", 0.8333, 1.0, 0.2316], ["N", 0.6667, 0.1667, 0.2316], ["N", 0.8333, 0.5, 0.2316], ["N", 0.0, 0.8333, 0.2316], ["N", 1.0, 0.3333, 0.2316], ["H", 0.3333, 1.0, 0.253], ["H", 0.1667, 0.1667, 0.253], ["H", 0.3333, 0.5, 0.253], ["H", 0.5, 0.8333, 0.253], ["H", 0.6667, 0.6667, 0.253], ["H", 0.6667, 0.1667, 0.253], ["H", 0.8333, 0.5, 0.253], ["H", 0.0, 0.8333, 0.253], ["H", 1.0, 0.3333, 0.253], ["O", 0.6529, 0.3284, 0.7549], ["Sc", 0.5838, 0.6367, 0.8306], ["N", 0.8719, 0.2894, 0.892], ["Sc", 0.9233, 0.2196, 0.8496], ["N", 0.7205, 0.0075, 0.9696], ["O", 0.1915, 0.359, 0.6254], ["N", 0.7785, 0.6846, 0.7356], ["O", 0.3946, 0.9771, 0.7443], ["O", 0.1912, 0.3627, 0.9603], ["Y", 0.628, 0.4463, 0.7201], ["Sc", 0.2966, 0.2673, 0.7162], ["O", 0.4212, 0.4202, 0.8393], ["N", 0.7421, 0.7542, 0.9147], ["N", 0.7055, 0.578, 0.8018], ["O", 0.1894, 0.589, 0.8421], ["O", 0.9682, 0.3947, 0.7463], ["Y", 0.8352, 0.5111, 0.8322], ["O", 0.4024, 0.9729, 0.6829], ["O", 0.9565, 0.9881, 0.6287], ["O", 0.5039, 0.5004, 0.6276], ["Y", 0.1895, 0.7891, 0.8194], ["Sc", 0.0286, 0.0634, 0.776], ["Y", 0.0654, 0.3627, 0.9213], ["O", 0.0621, 0.1614, 0.9229], ["Sc", 0.3022, 0.5206, 0.8694], ["O", 0.4944, 0.0257, 0.6274], ["Y", 0.7903, 0.3917, 0.9201], ["Sc", 0.6373, 0.6771, 0.7675], ["Sc", 0.5688, 0.1023, 0.827], ["Sc", 0.9882, 0.9185, 0.8389], ["Y", 0.7942, 0.2778, 0.7773], ["N", 0.9971, 0.7314, 0.8501], ["Sc", 0.1119, 0.4871, 0.8069], ["Y", 0.4642, 0.8506, 0.7741], ["Sc", 0.1351, 0.5904, 0.7427], ["O", 0.8576, 0.8739, 0.6892], ["Sc", 0.9132, 0.7206, 0.7035], ["N", 0.5154, 0.6651, 0.8707], ["O", 0.388, 0.9658, 0.8036], ["N", 0.4899, 0.4776, 0.753], ["O", 0.201, 0.0782, 0.851], ["O", 0.4882, 0.4799, 0.9575], ["Y", 0.0586, 0.8608, 0.6427], ["Sc", 0.1252, 0.1381, 0.8858], ["O", 0.7463, 0.5036, 0.8822], ["O", 0.7703, 0.8147, 0.839], ["O", 0.06, 0.7292, 0.7363], ["Y", 0.4107, 0.8273, 0.6506], ["Sc", 0.1435, 0.6892, 0.8776], ["N", 0.5947, 0.8294, 0.739], ["O", 0.3713, 0.4098, 0.9029], ["O", 0.93, 0.1007, 0.7436], ["N", 0.1773, 0.2589, 0.6824], ["N", 0.788, 0.1676, 0.69], ["Sc", 0.8914, 0.7337, 0.8915], ["Sc", 0.1499, 0.9654, 0.9394], ["O", 0.9439, 0.9563, 0.8805], ["Sc", 0.8017, 0.8953, 0.7301], ["O", 0.6677, 0.057, 0.7897], ["O", 0.7993, 0.5248, 0.6845], ["O", 0.9162, 0.3443, 0.8203], ["Sc", 0.3232, 0.0294, 0.8754], ["Sc", 0.2365, 0.2503, 0.8251], ["Y", 0.8447, 0.9706, 0.9316], ["O", 0.5211, 0.5199, 0.684], ["Y", 0.4494, 0.6581, 0.7071], ["Sc", 0.6714, 0.529, 0.6517], ["O", 0.1076, 0.9171, 0.7929], ["Sc", 0.3031, 0.0494, 0.7738], ["N", 0.6548, 0.3409, 0.6354], ["Sc", 0.3484, 0.4539, 0.6564], ["Sc", 0.7581, 0.9571, 0.8114], ["O", 0.2032, 0.8618, 0.9649], ["Sc", 0.3155, 0.3041, 0.9401], ["Y", 0.4422, 0.1553, 0.6567], ["O", 0.1799, 0.3494, 0.7966], ["O", 0.1365, 0.2986, 0.8626], ["Y", 0.5165, 0.3747, 0.8754], ["N", 0.0866, 0.7831, 0.9112], ["N", 0.2552, 0.1088, 0.6307], ["O", 0.3335, 0.6131, 0.6642], ["O", 0.3003, 0.8554, 0.8604], ["N", 0.5219, 0.1717, 0.8662], ["N", 0.2629, 0.6298, 0.7767], ["N", 0.2161, 0.577, 0.903], ["Sc", 0.6907, 0.857, 0.8751], ["O", 0.1939, 0.79, 0.625], ["O", 0.5727, 0.8647, 0.6822], ["Y", 0.1792, 0.6809, 0.9414], ["O", 0.8429, 0.6756, 0.6295], ["O", 0.2009, 0.1146, 0.7462], ["O", 0.5649, 0.7535, 0.8004], ["O", 0.3569, 0.2198, 0.7962], ["O", 0.9846, 0.9481, 0.963], ["O", 0.2828, 0.715, 0.7143], ["Y", 0.8241, 0.3258, 0.6585], ["Sc", 0.3082, 0.4684, 0.7667], ["N", 0.4096, 0.753, 0.9583], ["N", 0.9784, 0.087, 0.8174], ["Y", 0.5073, 0.6527, 0.9224], ["O", 0.001, 0.5954, 0.7973], ["O", 0.2727, 0.1153, 0.9081], ["N", 0.6316, 0.9387, 0.9099], ["O", 0.8562, 0.1886, 0.6298], ["O", 0.454, 0.2511, 0.6995], ["O", 0.2307, 0.4354, 0.7285], ["Y", 0.7724, 0.9732, 0.6589], ["Sc", 0.5598, 0.3763, 0.7867], ["O", 0.6177, 0.8416, 0.6274], ["Y", 0.924, 0.7179, 0.7733], ["Sc", 0.664, 0.12, 0.8879], ["Sc", 0.2458, 0.8704, 0.713], ["O", 0.3071, 0.1481, 0.9627], ["O", 0.1005, 0.8421, 0.6841], ["Y", 0.5792, 0.0156, 0.712], ["Y", 0.0033, 0.2654, 0.715], ["Sc", 0.5556, 0.9768, 0.9433], ["N", 0.9735, 0.4721, 0.9533], ["Sc", 0.1184, 0.1761, 0.6442], ["N", 0.7125, 0.0471, 0.8492], ["O", 0.6602, 0.2997, 0.8116], ["O", 0.8454, 0.878, 0.7749], ["O", 0.6218, 0.1816, 0.929]]}, "definitions": "The barrier for holes is the channel's valence edge less the insulator's, and that for electrons is the insulator's conduction edge less the channel's. By our own rule, the glass's valence edge passes over one filled level for every 20 anions, which in oxides usually puts it 0.2 to 0.7 eV under the highest, and with nitrogen can put it further. Its conduction edge passes over up to as many empty levels that are spread over fewer than ten atoms.", "run_times": ["r²SCAN and HSE06 on the channel's crystal (4 atoms): 11 s on 16 vCPUs (Intel Xeon).", "melt, quench and vibrations of the glass with PET-MAD, 6 runs (104 atoms): 1,626 to 2,167 s each on 4 vCPUs (AMD EPYC).", "r²SCAN relaxation of the glass in the DFT code, 6 runs (104 atoms): 159 to 746 s each on 16 vCPUs (Intel Xeon).", "levels of the glass in the DFT code, once with HSE06 and twice with dielectric-dependent PBE0, 6 runs (104 atoms): 358 to 598 s each on 16 vCPUs (Intel Xeon).", "melt and quench of the insulator on the channel with PET-MAD, 10 runs (291 atoms): 619 to 1,644 s each on 16 vCPUs (AMD EPYC, Intel Xeon).", "r²SCAN relaxation of the stack in the DFT code, 10 runs (381 atoms): 455 to 1,761 s each on 16 vCPUs (Intel Xeon)."]}